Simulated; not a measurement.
{"formula": "Ba(O2)5", "space_group": "P4/mcc", "property": "Raman spectrum", "method": {"name": "harmonic modes at Γ, from force constants by displacements in r²SCAN+rVV10", "program": "The DFT code, with our own scripts for the modes and their symmetries", "known_error": "In our tests on 11 magnets with a gap, ten of them with a U, half of 62 measured Raman lines were met within 1.2%, and nine in ten within 3.8%."}, "notes": ["Only a few kinds of bond are examined in naming a mode's motion, so it may also stretch others.", "Scattering by magnons is left out.", "A negative frequency is an imaginary one.", "The remaining notes are on the crystal's structure and ground state.", "Where the moments lie on non-metals, the gap in r²SCAN+rVV10 can be far narrower than a hybrid functional's.", "r²SCAN+rVV10 can choose the wrong magnetic order, or give one to a crystal that really has none."], "caution": "Some of these results are doubtful; see the notes after them.", "structure": {"cell": {"a": 5.759, "c": 10.014}, "sites": [["Ba", "2a", 0, 0, 0.25], ["O", "4h", 0.5, 0.5, 0.0601], ["O", "16n", 0.0413, 0.3994, 0.1014]], "relaxed_in": "r²SCAN+rVV10", "starting_structure": "a calculated one from the Materials Project"}, "values": {"lines_allowed_by_symmetry": 19, "strongest_line_cm-1": null, "strongest_line_percent_of_area": null, "strongest_line_efficiency_1e-9_per_cm_per_sr": null, "total_efficiency_1e-9_per_cm_per_sr": null, "lines": [{"frequency_cm-1": -16, "symmetry": "Eg", "kinetic_energy_and_motion": "Ba 52%, O 48%"}, {"frequency_cm-1": 84, "symmetry": "Eg", "kinetic_energy_and_motion": "O 97%; shifts O₂ groups"}, {"frequency_cm-1": 89, "symmetry": "Eg", "kinetic_energy_and_motion": "O 100%; shifts O₂ groups"}, {"frequency_cm-1": 106, "symmetry": "B1g", "kinetic_energy_and_motion": "O 100%; turns O₂ groups"}, {"frequency_cm-1": 108, "symmetry": "Eg", "kinetic_energy_and_motion": "O 99%; shifts O₂ groups"}, {"frequency_cm-1": 110, "symmetry": "B2g", "kinetic_energy_and_motion": "O 100%; turns O₂ groups"}, {"frequency_cm-1": 129, "symmetry": "Eg", "kinetic_energy_and_motion": "O 56%, Ba 44%"}, {"frequency_cm-1": 142, "symmetry": "A1g", "kinetic_energy_and_motion": "O 100%; turns O₂ groups"}, {"frequency_cm-1": 195, "symmetry": "Eg", "kinetic_energy_and_motion": "O 100%; turns O₂ groups"}, {"frequency_cm-1": 195, "symmetry": "Eg", "kinetic_energy_and_motion": "O 100%; turns O₂ groups"}, {"frequency_cm-1": 442, "symmetry": "B2g", "kinetic_energy_and_motion": "O 100%; shifts O₂ groups"}, {"frequency_cm-1": 444, "symmetry": "B1g", "kinetic_energy_and_motion": "O 100%; shifts O₂ groups"}, {"frequency_cm-1": 445, "symmetry": "A1g", "kinetic_energy_and_motion": "O 100%; shifts O₂ groups"}, {"frequency_cm-1": 683, "symmetry": "Eg", "kinetic_energy_and_motion": "O 100%; turns O₂ groups"}, {"frequency_cm-1": 684, "symmetry": "Eg", "kinetic_energy_and_motion": "O 100%; turns O₂ groups"}, {"frequency_cm-1": 1405, "symmetry": "B2g", "kinetic_energy_and_motion": "O 100%; stretches O–O"}, {"frequency_cm-1": 1414, "symmetry": "B1g", "kinetic_energy_and_motion": "O 100%; stretches O–O"}, {"frequency_cm-1": 1419, "symmetry": "A1g", "kinetic_energy_and_motion": "O 100%; stretches O–O"}, {"frequency_cm-1": 1574, "symmetry": "A1g", "kinetic_energy_and_motion": "O 100%; stretches O–O"}], "optical_modes_by_where_symmetry_allows_them": {"Raman": "4A1g + 3B1g + 3B2g + 9Eg", "infrared": "4A2u + 8Eu", "neither Raman nor infrared": "4A1u + 5A2g + 3B1u + 3B2u"}}, "ground_state": {"method": "r²SCAN+rVV10", "program": "dft", "energy_above_hull_meV_per_atom": 167, "magnetic_order": "ferrimagnetic", "kind_of_order_is_decided_in_this_method": false}, "notes_on_the_results": {"notes": ["The lines' areas aren't calculated. The DFT code gives a magnet's only in a GGA, and in PBEsol without a U this one has no gap, or almost none.", "The lowest frequency is too near zero to tell whether the crystal would distort, since for such a vibration a real one under 23 cm⁻¹ can't be told from an imaginary one.", "Its harmonic spectrum, by frozen waves, leaves it unsettled whether any mode is imaginary. The lowest came out at 27i cm⁻¹ at A.", "The remaining notes are on the crystal's structure and ground state.", "The magnetic order is undecided, since the lowest states are too close to rank with confidence.", "The gap depends on the order: in r²SCAN+rVV10 and on the same k-points, another state, with opposed spins and no net moment, has a gap that is 0.15 eV wider."]}, "run_times": {"this_property": ["r²SCAN+rVV10 finite-difference Γ-point phonons with their ground state, 2 runs (22 atoms, spin-polarised): 10 min (128 k-points) and 25 min (486 k-points) on 16 vCPUs (Intel Xeon).", "PBEsol single point (22 atoms, 36 k-points, spin-polarised): 11 s on 4 vCPUs (AMD EPYC).", "Together these used 9.3 vCPU-hours."]}}